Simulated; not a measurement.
{"formula": "CrFe3Pd6", "space_group": "P2_1/m", "property": "band gap", "method": {"name": "HSE06, without phonons or spin–orbit coupling", "program": "dft", "known_error": "In our tests HSE06 closed several narrow gaps, of up to 0.3 eV, and an optical one of 0.75 eV. A zero can also be false where the real crystal has a lower symmetry."}, "notes": ["The remaining notes are on the crystal's structure and ground state.", "r²SCAN puts the magnetic metals Cr, Fe and Co too low in energy beside many of their compounds, so one that has been made can seem unstable, most of all where that element is among its competing phases.", "r²SCAN can give a metal moments that are too large, or that the real one lacks, and can choose the wrong order."], "caution": "The crystal's structure or ground state is in some doubt; see the notes after the results.", "values": {"band_gap_eV": 0.0}, "structure": {"cell": {"a": 7.197, "b": 4.451, "c": 9.507, "beta": 110.41}, "sites": [["Cr", "2e", 0.1105, 0.25, 0.0759], ["Fe", "2e", 0.3201, 0.25, 0.8718], ["Fe", "2e", 0.7064, 0.25, 0.4663], ["Fe", "2e", 0.9006, 0.25, 0.2817], ["Pd", "2e", 0.1045, 0.25, 0.5723], ["Pd", "2e", 0.297, 0.25, 0.37], ["Pd", "2e", 0.5091, 0.25, 0.6703], ["Pd", "2e", 0.5103, 0.25, 0.1697], ["Pd", "2e", 0.7153, 0.25, 0.9807], ["Pd", "2e", 0.925, 0.25, 0.7767]], "relaxed_in": "r²SCAN", "starting_structure": "a calculated one from the Alexandria database"}, "ground_state": {"method": "r²SCAN", "program": "dft", "energy_above_hull_meV_per_atom": 54, "band_gap_eV": 0.0, "magnetic_order": "ferrimagnetic", "kind_of_order_is_decided_in_this_method": false}, "notes_on_the_results": {"notes": ["Neither spin has a gap at the Fermi level in HSE06.", "HSE06's result is from a start with a U on the d or f orbitals (but none in the result), which ends 2 meV per atom below the usual start, with no atom moved.", "The remaining notes are on the crystal's structure and ground state.", "The magnetic order is undecided, since the lowest states are too close to rank with confidence.", "A non-collinear magnetic order, of which none was calculated, is likely to be lower.", "In its magnetic order, a distortion shifts atoms by up to 0.04 Å, which is averaged out in the structure that is given."]}, "run_times": {"this_property": ["HSE06 single point with band energies, 2 runs (20 atoms, 50 k-points, bands at 13 k-points, spin-polarised): 4.0 to 5.3 min each on 32 vCPUs (Intel Xeon).", "HSE06 single point (20 atoms, 50 k-points, spin-polarised): 5.3 min on 16 vCPUs (Intel Xeon).", "Together these used 6.4 vCPU-hours."]}}